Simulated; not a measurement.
{"formula": "FeOCl", "space_group": "Pmmn", "property": "an error bar on a formation energy", "method": {"name": "BEEF-vdW's ensemble, starting from the crystal as relaxed in r²SCAN+U+rVV10 (U = 2.5 eV on Fe)", "program": "VASP 6.6.1", "settings": {"compare": "elements"}, "run_in": "BEEF-vdW", "as_run": ["Energies in BEEF-vdW, by VASP. Each spread is one standard deviation over its ensemble of functionals, with the structures and densities held.", "The crystal was relaxed again in BEEF-vdW, from its ground state's magnetic order, and its volume grew by 7.3%."], "by_quantity": ["formation energy: BEEF-vdW, with its ensemble's spread"], "in_general": "The crystal, its elements and competing phases are relaxed in BEEF-vdW, a trained functional with an ensemble of variants (Wellendorff et al., 2012). Of our 124 nonmagnetic compounds, 65% had a measured enthalpy within one spread. BEEF-vdW's formation enthalpies were 0.18 eV per atom too shallow for insulators, 0.12 for carbides, nitrides and borides, and about right for intermetallics. The spread misses errors that all variants share, as in NiO. VASP gives the energies, their parts, forces and stresses, and ASE makes the ensemble's members from the parts. Our own scripts step the structures to their minima, take differences between phases, and work out the members' spread and shares."}, "notes": ["Energies in BEEF-vdW, by VASP. Each spread is one standard deviation over its ensemble of functionals, with the structures and densities held.", "It wasn't set against any competing phase.", "BEEF-vdW is run without the Hubbard U that the ground state had on Fe, so a partly filled shell's gap may shrink or close.", "All the ensemble's functionals are GGAs, so its spread leaves out what a U or exact exchange would do to d or f electrons with moments. Our 124 test compounds had no moments."], "structure": {"origin_choice": 2, "cell": {"a": 3.297, "b": 3.779, "c": 7.9}, "sites": [["Fe", "2a", 0.25, 0.25, 0.1155], ["O", "2b", 0.25, 0.75, 0.048], ["Cl", "2b", 0.25, 0.75, 0.668]], "relaxed_in": "r²SCAN+U+rVV10 (U = 2.5 eV on Fe)", "starting_structure": "a measured one from the Crystallography Open Database"}, "values": {"formation_energy_in_BEEF-vdW_in_eV_per_atom": -1.135, "spread_of_the_formation_energy_over_BEEF-vdW's_ensemble_in_eV_per_atom": 0.213}, "notes_on_the_results": {"notes": ["The crystal was relaxed again in BEEF-vdW, from its ground state's magnetic order, and its volume grew by 7.3%.", "Formation energy: −1.135 eV per atom, with a spread of 0.213, from ferromagnetic bcc Fe (space group Im-3m), O₂ molecules and Cl₂ molecules."], "on_the_method": {"uncertainty_of_the_calculation": {"formation energy": "0.21 eV per atom"}}}, "run_times": {"this_calculation": ["VASP, BEEF-vdW single point, 2 runs (12 atoms, spin-polarised): 56 s (24 k-points, light settings) and 4.0 min (96 k-points) on 16 vCPUs (AMD EPYC).", "The learned potential PET-OMat, finite-difference Hessian to precondition DFT's relaxation, 2 runs (12 atoms): 7 to 8 s each on 4 vCPUs (AMD EPYC).", "VASP, BEEF-vdW relaxation, 2 runs (12 atoms, spin-polarised): 8.0 min (96 k-points, 3 steps) and 19 min (63 k-points, 6 steps) on 16 vCPUs (AMD EPYC).", "VASP, BEEF-vdW single point with its error ensemble, 4 runs: from 33 s (1 atom, 21×21×21 k-mesh, spin-polarised) to 4.4 min (2 atoms, 1 k-point, spin-polarised) on 16 vCPUs, summing to 11 min.", "Together these used 11 vCPU-hours."]}}